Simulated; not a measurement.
{"formula": "K2LiVF6", "space_group": "Fm-3m", "property": "Bader charges", "method": {"name": "r²SCAN+U (U = 1 eV on V), with Bader's analysis of the density", "program": "our DFT code", "known_error": "In our tests on over 100 crystals, our DFT code's and VASP's mean charges of an element differed by 0.01 e in the median, and by about 0.3 e at most, in perchlorates, where our DFT code's match a calculation with all the electrons."}, "notes": ["A Bader charge is not an oxidation state: in a salt it's usually smaller, and in an alloy it also counts how the atoms share the space.", "Our own script averages the atoms' charges, and gives any maximum of the density on a bond between two like atoms of a non-metal or metalloid to those atoms.", "The remaining notes are on the crystal's structure and ground state.", "In our tests on five chlorides and bromides, the gap in r²SCAN with a U was up to 1.5 eV too narrow. We have tested no fluoride, whose gap may be several eV too narrow.", "r²SCAN+U can choose the wrong magnetic order, or give one to a crystal that really has none."], "caution": "The crystal's structure or ground state is in some doubt; see the notes after the results.", "values": {"mean_charges_e": {"K": 0.89, "Li": 0.93, "V": 2.1, "F": -0.8}, "mean_basin_volumes_Å3": {"K": 17.1, "Li": 3.0, "V": 7.6, "F": 13.8}}, "structure": {"cell": {"a": 7.989}, "sites": [["K", "8c", 0.25, 0.25, 0.25], ["Li", "4a", 0, 0, 0], ["V", "4b", 0.5, 0.5, 0.5], ["F", "24e", 0.2566, 0, 0]], "relaxed_in": "r²SCAN+U (U = 1 eV on V)", "starting_structure": "a calculated one from the Materials Project"}, "ground_state": {"method": "r²SCAN+U", "program": "our DFT code", "energy_above_hull_meV_per_atom": 0, "magnetic_order": "ferromagnetic", "kind_of_order_is_decided_in_this_method": false}, "notes_on_the_results": {"notes": ["The remaining notes are on the crystal's structure and ground state.", "The magnetic order is undecided, since the lowest states are too close to rank with confidence.", "The gap depends on the order: in r²SCAN+U and on the same k-points, another state, with opposed spins and no net moment, has a gap that is 0.10 eV wider."]}, "run_times": {"this_property": ["Our DFT code, r²SCAN+U single point with Bader charges (10 atoms, 400 k-points, spin-polarised): 48 s on 4 vCPUs (Intel Xeon)."]}}